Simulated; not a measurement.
{"series": "Permittivity and gap: perovskite KNbO₃, as a (111) film under biaxial strain", "what_changes": "the strain", "about": "These values are gathered from the members' own records, and the series may have further members that aren't given here. A pair of members is compared in the methods that have both. The methods disagree on it if two put it in opposite orders, each by more than any stated margin, and it's otherwise too close to tell if one is within that margin. Signs are counted likewise. A percentage is null where the mean size is within the margin. Agreement between methods doesn't show that they're right.", "quantities": [{"quantity": "1000 over the static permittivity normal to the film", "methods_and_checks": ["DFT in VASP at 0 K, in small ordered cells, from structures that the learned potential PET-MAD proposed. Each functional has its own relaxations. A ferroelectric cell's permittivity is that of one frozen domain. So a dopant or strain that makes it more polar can lower it here, and yet raise it at room temperature, by bringing the Curie point nearer. No such permittivity has a check against measurements. Of the checks against measurements that bear on such cells, r²SCAN+rVV10 passed 2 and missed 3, as the members' records say."], "members": [{"member": "−2%", "note": "By formal charges, its ions' shifts give a polarisation in µC/cm² of 23.7 in r²SCAN+rVV10, 23.1 in PBEsol and 18.2 in the LDA. Its own record lists a doubt.", "r²SCAN+rVV10": 25.8, "PBEsol": 23.4, "LDA": 13.6}, {"member": "0%", "note": "By formal charges, its ions' shifts give a polarisation in µC/cm² of 25.4 in r²SCAN+rVV10, 24.9 in PBEsol and 19.7 in the LDA. Its own record lists a doubt.", "r²SCAN+rVV10": 20.5, "PBEsol": 19.1, "LDA": 11.1}, {"member": "+2%", "note": "By formal charges, its ions' shifts give a polarisation in µC/cm² of 30 in r²SCAN+rVV10, 29.5 in PBEsol and 24.7 in the LDA. Its own record lists a doubt.", "r²SCAN+rVV10": 33.7, "PBEsol": 31.7, "LDA": 21.3}], "agreement": {"margin": 0.4, "all methods": {"on_each_member's_sign": {"agree": 3, "disagree": 0}, "on_each_pair's_order": {"agree": 3, "disagree": 0}}, "PBEsol against r²SCAN+rVV10": {"on_each_member's_sign": {"agree": 3, "disagree": 0}, "on_each_pair's_order": {"agree": 3, "disagree": 0}, "mean_difference": -1.93, "mean_absolute_difference_as_percent_of_the_mean_size": 7.3, "mean_absolute_difference_in_changes_between_members_as_percent_of_their_mean_size": 7.6}, "LDA against r²SCAN+rVV10": {"on_each_member's_sign": {"agree": 3, "disagree": 0}, "on_each_pair's_order": {"agree": 3, "disagree": 0}, "mean_difference": -11.3, "mean_absolute_difference_as_percent_of_the_mean_size": 42.5, "mean_absolute_difference_in_changes_between_members_as_percent_of_their_mean_size": 22.7}}}, {"quantity": "1000 over the mean static permittivity", "methods_and_checks": ["DFT in VASP at 0 K, in small ordered cells, from structures that the learned potential PET-MAD proposed. Each functional has its own relaxations. A ferroelectric cell's permittivity is that of one frozen domain. So a dopant or strain that makes it more polar can lower it here, and yet raise it at room temperature, by bringing the Curie point nearer. No such permittivity has a check against measurements. Of the checks against measurements that bear on such cells, r²SCAN+rVV10 passed 2 and missed 3, as the members' records say."], "members": [{"member": "−2%", "note": "By formal charges, its ions' shifts give a polarisation in µC/cm² of 23.7 in r²SCAN+rVV10, 23.1 in PBEsol and 18.2 in the LDA. Its own record lists a doubt.", "r²SCAN+rVV10": 19.4, "PBEsol": 17.8, "LDA": 10.5}, {"member": "0%", "note": "By formal charges, its ions' shifts give a polarisation in µC/cm² of 25.4 in r²SCAN+rVV10, 24.9 in PBEsol and 19.7 in the LDA. Its own record lists a doubt.", "r²SCAN+rVV10": 23.2, "PBEsol": 21.6, "LDA": 12.6}, {"member": "+2%", "note": "By formal charges, its ions' shifts give a polarisation in µC/cm² of 30 in r²SCAN+rVV10, 29.5 in PBEsol and 24.7 in the LDA. Its own record lists a doubt.", "r²SCAN+rVV10": 34.4, "PBEsol": 32.2, "LDA": 20.7}], "agreement": {"margin": 0.4, "all methods": {"on_each_member's_sign": {"agree": 3, "disagree": 0}, "on_each_pair's_order": {"agree": 3, "disagree": 0}}, "PBEsol against r²SCAN+rVV10": {"on_each_member's_sign": {"agree": 3, "disagree": 0}, "on_each_pair's_order": {"agree": 3, "disagree": 0}, "mean_difference": -1.8, "mean_absolute_difference_as_percent_of_the_mean_size": 7.0, "mean_absolute_difference_in_changes_between_members_as_percent_of_their_mean_size": 4.0}, "LDA against r²SCAN+rVV10": {"on_each_member's_sign": {"agree": 3, "disagree": 0}, "on_each_pair's_order": {"agree": 3, "disagree": 0}, "mean_difference": -11.1, "mean_absolute_difference_as_percent_of_the_mean_size": 43.1, "mean_absolute_difference_in_changes_between_members_as_percent_of_their_mean_size": 32.0}}}, {"quantity": "the permittivity between fields of ±1 MV/cm normal to the film", "methods_and_checks": ["DFT in VASP at 0 K, in small ordered cells, from structures that the learned potential PET-MAD proposed. Each functional has its own relaxations. Of the checks against measurements that bear on such cells, r²SCAN+rVV10 passed none and missed 1, as the members' records say."], "members": [{"member": "−2%", "note": "The field switches it in the LDA. Its own record lists a doubt.", "r²SCAN+rVV10": 39.4, "PBEsol": 43.6, "LDA": 380.0}, {"member": "0%", "note": "The field switches it in the LDA. Its own record lists a doubt.", "r²SCAN+rVV10": 50.5, "PBEsol": 54.6, "LDA": 197.0}, {"member": "+2%", "note": "Its own record lists a doubt.", "r²SCAN+rVV10": 29.6, "PBEsol": 31.5, "LDA": 47.8}], "agreement": {"margin": 1.5, "all methods": {"on_each_member's_sign": {"agree": 3, "disagree": 0}, "on_each_pair's_order": {"agree": 2, "disagree": 1}}, "PBEsol against r²SCAN+rVV10": {"on_each_member's_sign": {"agree": 3, "disagree": 0}, "on_each_pair's_order": {"agree": 3, "disagree": 0}, "mean_difference": 3.4, "mean_absolute_difference_as_percent_of_the_mean_size": 8.5, "mean_absolute_difference_in_changes_between_members_as_percent_of_their_mean_size": 11.0}, "LDA against r²SCAN+rVV10": {"on_each_member's_sign": {"agree": 3, "disagree": 0}, "on_each_pair's_order": {"agree": 2, "disagree": 1}, "mean_difference": 168.0, "mean_absolute_difference_as_percent_of_the_mean_size": 422.8, "mean_absolute_difference_in_changes_between_members_as_percent_of_their_mean_size": 1542.6}}}, {"quantity": "the gap, in eV", "methods_and_checks": ["DFT in VASP at 0 K, in small ordered cells, from structures that the learned potential PET-MAD proposed. Each functional has its own relaxations, but for the hybrids and any G₀W₀, which are on the r²SCAN+rVV10 structures. Of the checks against measurements that bear on such cells, HSE06 passed 1 and missed none, as the members' records say."], "members": [{"member": "−2%", "note": "Its own record lists a doubt.", "r²SCAN+rVV10": 2.5, "PBEsol": 2.04, "LDA": 1.82, "HSE06": 3.45, "dielectric-dependent hybrid": 3.58}, {"member": "0%", "note": "Its own record lists a doubt.", "r²SCAN+rVV10": 2.57, "PBEsol": 2.12, "LDA": 1.91, "HSE06": 3.53, "dielectric-dependent hybrid": 3.7, "G₀W₀": 3.83}, {"member": "+2%", "note": "Its own record lists a doubt.", "r²SCAN+rVV10": 2.78, "PBEsol": 2.33, "LDA": 2.04, "HSE06": 3.75, "dielectric-dependent hybrid": 4.0, "G₀W₀": 4.11}], "agreement": {"margin": 0.02, "all methods": {"on_each_member's_sign": {"agree": 3, "disagree": 0}, "on_each_pair's_order": {"agree": 3, "disagree": 0}}, "PBEsol against r²SCAN+rVV10": {"on_each_member's_sign": {"agree": 3, "disagree": 0}, "on_each_pair's_order": {"agree": 3, "disagree": 0}, "mean_difference": -0.453, "mean_absolute_difference_as_percent_of_the_mean_size": 17.3, "mean_absolute_difference_in_changes_between_members_as_percent_of_their_mean_size": 3.6}, "LDA against r²SCAN+rVV10": {"on_each_member's_sign": {"agree": 3, "disagree": 0}, "on_each_pair's_order": {"agree": 3, "disagree": 0}, "mean_difference": -0.693, "mean_absolute_difference_as_percent_of_the_mean_size": 26.5, "mean_absolute_difference_in_changes_between_members_as_percent_of_their_mean_size": 28.6}, "HSE06 against r²SCAN+rVV10": {"on_each_member's_sign": {"agree": 3, "disagree": 0}, "on_each_pair's_order": {"agree": 3, "disagree": 0}, "mean_difference": 0.96, "mean_absolute_difference_as_percent_of_the_mean_size": 36.7, "mean_absolute_difference_in_changes_between_members_as_percent_of_their_mean_size": 7.1}, "dielectric-dependent hybrid against r²SCAN+rVV10": {"on_each_member's_sign": {"agree": 3, "disagree": 0}, "on_each_pair's_order": {"agree": 3, "disagree": 0}, "mean_difference": 1.14, "mean_absolute_difference_as_percent_of_the_mean_size": 43.7, "mean_absolute_difference_in_changes_between_members_as_percent_of_their_mean_size": 50.0}, "G₀W₀ against r²SCAN+rVV10": {"on_each_member's_sign": {"agree": 2, "disagree": 0}, "on_each_pair's_order": {"agree": 1, "disagree": 0}, "mean_difference": 1.3, "mean_absolute_difference_as_percent_of_the_mean_size": 48.4, "mean_absolute_difference_in_changes_between_members_as_percent_of_their_mean_size": 33.3}}}]}